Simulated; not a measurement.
{"property": "core-level binding energies and their shifts (XPS)", "surface": "aminated monoclinic HfO₂(001), with 3.8 bridging NH₂ and 3.8 bridging OH per nm²", "species": "HCl (hydrogen chloride), after a reaction on the surface. It is split into Cl (bonded to the surface's Hf) and H (bonded to the surface's O). Within the adsorbate 1 Cl–H bond opened.", "structure_from": "r²SCAN+rVV10 in our DFT code relaxed it, after a search with a learned potential. That search was for the whole adsorbate and met this product on the way, so other products may lie lower, and the barrier to it wasn't calculated. In that functional it lies at -1.46 eV from the clean slab and the free adsorbate.", "series": ["Core levels of the products of the adsorption of the hydrides of Si, P, S and Cl on aminated monoclinic HfO₂(001), with 3.8 bridging NH₂ and 3.8 bridging OH per nm², changing the element", "Core levels of the products of the adsorption of the hydrogen halides on aminated monoclinic HfO₂(001), with 3.8 bridging NH₂ and 3.8 bridging OH per nm², changing the halogen", "Core levels of the products of the adsorption of chlorinating gases on aminated monoclinic HfO₂(001), with 3.8 bridging NH₂ and 3.8 bridging OH per nm², changing the gas", "Core levels of the products of the adsorption of HCl on monoclinic HfO₂(001), changing how the surface is ended"], "slab": "The slab was cut from the bulk crystal, with 4 trilayers, of which the lowest is held. NH₃ was split on it, at places that were sought with the learned potential PET-MAD and ranked in r²SCAN+rVV10. Its back has the same ending, which is held too. Here its cell has 25 H, 8 N, 64 O, 32 Hf and Cl in all, on 1.06 nm², which makes 0.95 of the added species per nm². The clean face is metastable, as a rearranged form of a slab of 128 atoms lies about 0.5 eV lower in r²SCAN+rVV10.", "definition": "A binding energy is the energy that takes one electron out of that atom's core shell, with the other electrons relaxed and the nuclei held, as in the main line of an X-ray photoelectron spectrum (XPS). It counts from the clean face's vacuum level, with the substrate's own lines held where they are on the clean face, as spectra are aligned in practice. A measured spectrum counts from the sample's Fermi level, and so lies several eV lower, so it's the distances between the lines here, the substrate's included, that compare with one. A shift is this line less the other, so that a positive one is a higher binding energy. Its initial-state part is the change in the depth of the shell's Kohn–Sham level without a hole, and its final-state part is the rest, which is negative where the hole is better screened. Satellites, multiplets and vibrations are left out.", "method": "Plane-wave PAW DFT in VASP 6.6.1, in r²SCAN, HSE06 and PBEsol, all on that one structure, with a cutoff of 450 eV, real-space projectors, Gaussian smearing of 0.05 eV, the Γ point, and the Coulomb kernel cut off across the vacuum. The PAW files are H, N_GW, O, Hf_sv_GW and Cl_GW. Each energy is the difference of two self-consistent total energies, with and without the hole (ΔSCF). The hole is spherical and has no spin, and the rest of the core is frozen. The runs have no spin. The electron leaves the slab. Our own classical correction turns the thin slab, with a hole in every cell, into a thick solid with one hole. It treats the hole as a charge in a layered dielectric (after Komsa and Pasquarello, Phys. Rev. Lett. 110, 095505, 2013), whose permittivity is the slab's own answer to a field in r²SCAN. With a hole the bands' fillings are held, with few or no empty bands, so VASP's warnings of too few bands and of their order are expected. The energy is minimised until a step gains under 3 meV, or for at most 16 steps (twice, if those still gain over 30), in PBEsol from the ground state's orbitals, and then in each other functional from the last one's. That aims at the state which grows out of the ground state, though where the hole pulls an empty level down, electrons can drift into it. Charges are Bader's, from critic2, and count the hole's own. They're only a rough guide to a shift, since a hole makes its atom's basin swell, and the border between two atoms of one element moves easily. So a species' gain of Bader electrons overstates what the hole draws from the slab, most of all where its atom is bonded to the surface. A bond here is a distance within about 0.4 Å of the sum of two covalent radii.", "scale": "The calculation gives only differences, so each functional is made to match one measured line of each element, which no shift depends on: Cl 2p3/2 at 207.39 eV in HCl gas (as given by Beach, 1985); Hf 4f7/2 at 14.2 eV from the Fermi level in hafnium (as given by the X-Ray Data Booklet), with HSE06 made to match r²SCAN on HfCl4 gas instead; O 1s at 539.9 eV in H2O gas (as given by Ozaki et al., 2016). ", "known_errors": "Our lab check was on OH, water and small molecules on oxides, half of them on TiO₂. r²SCAN missed 14 measured shifts between two lines of one element in one sample by 0.30 eV on average, or 11% of their mean size (HSE06 by 0.31 eV and PBEsol by 0.29 eV), and by 1.1 at most, and had the right sign in 14 of the 14 of 0.2 eV or more. It missed 4 distances between lines of unlike elements by 0.34 eV on average, or 0.16% (HSE06 by 0.26 eV and PBEsol by 0.53 eV), and by 0.5 at most. That met our own marks. It had no case like this one, with such a species on this sort of substrate, so these values' errors may be larger. A transition metal's own line in a compound is less sure: r²SCAN missed 6 measured shifts of Ti, Cr, Fe and Co between gases by 0.45 eV on average, or 18% (HSE06 by 0.30 eV). The scale of Hf is set in a metallic crystal, and carries over to other materials less well. On such scales r²SCAN's binding energies of gases were off from measurements by -0.1 to +0.1 eV for Sn, -1.2 to -0.3 eV for Ti, -1.1 to -0.3 eV for Cr, +0.3 to +0.4 eV for Fe and +0.2 to +0.9 eV for Co (at most 0.3%), and no other element was tested. A distance between such a line and another element's has that error too, and shifts between like compounds should be surer. On the molecules by which we chose the PAW files, r²SCAN's shifts differed on average from those of all-electron PySCF, whose whole core relaxes, by 0.09 eV for Cl (3%; 7 molecules; 0.03 eV in the final-state part alone), 0.04 eV for Hf (2%; 3 molecules; 0.25 eV in the final-state part alone) and 0.03 eV for O (2%; 8 molecules; 0.05 eV in the final-state part alone). In tests on a few insulators and semiconductors, a line moved by 0.03 eV on average and 0.16 at most with the holes twice as far apart, at the same coverage (21 holes, in PBEsol); by 0.03 eV on average and 0.10 at most with a thicker slab (9 holes, in PBEsol); by 0.01 eV on average and 0.08 at most with a finer k-mesh (15 holes, in PBEsol); by 0.03 eV on average and 0.13 at most with a cutoff of 600 eV and exact projectors (9 holes, in r²SCAN). Between our thin slabs of one compound, the distance of the substrate's own lines from each other varies by up to about 0.4 eV (0.7 in SrTiO₃). No shift of a surface species from a free molecule was checked against measurements, and such a one also has the error of the face's vacuum level. The lines are for this coverage, and include the field of the species in the other cells. In three PBEsol tests outside metals, a quarter of the coverage moved a line by 0.14 to 0.37 eV, or 14 to 27% of the species' change to the vacuum level. A line also depends on its structure: bonds 0.02 Å shorter moved one molecule's Hf 4f by 0.22 eV.", "substrate": {"about": "Its own lines are of a hole on one atom near the clean slab's middle, which is only 5 Å under its outermost atoms, moved by their initial-state shifts to the mean of that element's atoms there.", "binding_energy_eV": {"Hf 4f7/2": {"r²SCAN": 20.8, "HSE06": 20.77, "PBEsol": 20.41}, "O 1s": {"r²SCAN": 534.71, "HSE06": 534.7, "PBEsol": 534.81}}, "standard_deviation_of_those_atoms'_levels_in_r²SCAN_eV": {"Hf": 0.02, "O": 0.16}, "electronic_permittivity_in_the_slab's_middle_in_r²SCAN": 4.3, "change_of_the_vacuum_level_from_the_clean_face's_in_r²SCAN_eV": 0.53}, "lines": [{"line": "Cl 2p3/2", "atom": "Cl1", "which_is": "Cl, bonded to Hf of the surface", "atoms_like_it_with_itself": 1, "bond_lengths_ang": {"surface Hf": [2.61]}, "hydrogen_bonds": ["accepted from O, 2.25 Å from the H", "accepted from N, 2.40 Å from the H"], "height_over_the_clean_face's_outermost_heavy_atom_ang": 1.2, "binding_energy_eV": {"r²SCAN": 202.26, "HSE06": 202.26, "PBEsol": 202.35}, "shifts": [{"from": "free HCl's Cl bonded to H", "eV": {"r²SCAN": -5.13, "HSE06": -5.13, "PBEsol": -5.04}, "initial-state_part_in_r²SCAN_eV": -2.55, "final-state_part_in_r²SCAN_eV": -2.58}], "in_r²SCAN": {"bader_charge_without_and_with_the_hole_e": [-0.74, 0.03], "species'_gain_of_bader_electrons_with_the_hole": 0.23, "correction_for_the_hole's_images_already_included_eV": 3.3}}, {"line": "Hf 4f7/2", "atom": "Hf2", "which_is": "surface Hf bonded to 5 O and N, and to Cl of the species", "atoms_like_it_with_itself": 1, "bond_lengths_ang": {"O": [2.06, 2.09, 2.1, 2.18, 2.24], "N": [2.22], "species Cl": [2.61]}, "height_over_the_clean_face's_outermost_heavy_atom_ang": -1.2, "binding_energy_eV": {"r²SCAN": 20.99, "HSE06": 20.97, "PBEsol": 20.58}, "shifts": [{"from": "the substrate's own line", "eV": {"r²SCAN": 0.19, "HSE06": 0.2, "PBEsol": 0.17}, "initial-state_part_in_r²SCAN_eV": 0.08, "final-state_part_in_r²SCAN_eV": 0.11}], "in_r²SCAN": {"bader_charge_without_and_with_the_hole_e": [2.61, 2.72], "correction_for_the_hole's_images_already_included_eV": 3.0}}, {"line": "O 1s", "atom": "O3", "which_is": "surface O bonded to H and 2 Hf", "atoms_like_it_with_itself": 1, "bond_lengths_ang": {"H": [0.97], "Hf": [2.15, 2.18]}, "hydrogen_bonds": ["accepted from O, 1.66 Å from the H", "donated to Cl, 2.25 Å from the H"], "height_over_the_clean_face's_outermost_heavy_atom_ang": -0.3, "binding_energy_eV": {"r²SCAN": 536.48, "HSE06": 536.48, "PBEsol": 536.48}, "shifts": [{"from": "the substrate's own line", "eV": {"r²SCAN": 1.77, "HSE06": 1.78, "PBEsol": 1.67}, "initial-state_part_in_r²SCAN_eV": 0.87, "final-state_part_in_r²SCAN_eV": 0.9}], "in_r²SCAN": {"bader_charge_without_and_with_the_hole_e": [-1.42, null], "correction_for_the_hole's_images_already_included_eV": 3.07}}], "agreement_of_the_functionals": {"shifts_whose_sign_they_agree_on": 3, "shifts_whose_sign_they_disagree_on": 0, "their_mean_span": "0.08 eV, or 3% of the shifts' mean size"}, "clean_face's_top_atoms'_binding_energies_in_r²SCAN_eV": ["Hf bonded to 5 O and N, 1.3 Å deep: 20.60", "O bonded to H and 2 Hf, 0.9 Å deep: 535.74", "Hf bonded to 6 O and N, 1.6 Å deep: 20.81", "O bonded to 2 Hf, 0.4 Å deep: 534.07", "O bonded to 3 Hf, 1.8 Å deep: 534.58", "O bonded to 4 Hf, 2.9 Å deep: 535.05"], "structure": {"about": "In Å, with z along the outward normal. The atoms with lines are numbered, and the rest of the species and the slab's nearest atoms follow.", "cell_ang": [[10.179, 0.0, 0.0], [0.0, 10.368, 0.0], [0.0, 0.0, 23.0]], "atoms": ["Cl1 0.00 0.00 0.00", "Hf2 -0.74 -0.84 -2.36", "O3 -2.48 0.14 -1.48", "H -2.15 0.34 -0.59", "H -3.49 -1.17 -1.65", "O 0.39 0.76 -3.00", "O 1.09 -1.82 -2.19", "O -1.32 -2.29 -3.77", "Hf -2.94 1.76 -2.81", "N -1.63 -2.48 -1.16", "O -1.88 0.21 -3.98", "H -0.84 2.06 -0.91", "H 1.65 -1.14 -1.73", "O -4.08 -1.86 -2.03", "H -2.08 -2.21 -0.29", "N -1.58 2.69 -1.23", "H -0.91 -3.14 -0.88", "O -4.69 0.74 -3.00", "H -2.06 3.01 -0.39", "O 2.89 0.17 -1.59", "Hf -0.27 1.32 -4.98", "Hf -2.87 -3.51 -2.74", "Hf -2.49 -1.30 -5.40"]}, "run_times": ["the ground state of a slab in VASP, in PBEsol and then r²SCAN and then HSE06, with its answer to a field (130 atoms): 1,917 s on 16 vCPUs (Intel Xeon).", "a core hole of a slab in VASP, in PBEsol and then r²SCAN and then HSE06, 3 runs (130 atoms): 1,371 to 1,862 s each on 16 vCPUs (AMD EPYC, Intel Xeon)."]}